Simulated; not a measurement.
{"formula": "Mg5CdS6", "space_group": "C2/m", "property": "point defect", "of": {"defect": "Cd vacancy"}, "method": {"name": "HSE06 supercell at one k-point, with the atoms held where r²SCAN left them after a search in PBEsol, and corrected for its size", "program": "VASP 6.6.1, with our DFT code for the band gap and the permittivities, and pydefect 0.10.1 for the correction", "known_error": "This sort of defect wasn't checked systematically, but donors' levels deeper than 0.1 eV were 0.3 eV from measured ones on average, and anion vacancies' 0.5 eV."}, "notes": ["Charges from +4 to −2 were calculated, in a supercell of 48 atoms whose images lie 9.8 Å apart. There, at one mean-value k-point, away from Γ, VASP relaxed 32 defect structures with PBEsol, and then, with r²SCAN, the best at each charge that the defect held. A relaxation stops, often at its first step in the second functional, once it is predicted to gain under 4 meV more in the first or 8 meV in the second, and that gain is counted. One that runs out of steps may have up to 50 meV left. The size correction (after Kumagai and Oba) uses a static permittivity of 16.6 to 16.9 by axis.", "VASP then ran HSE06 on six of the defect's structures and on the perfect cell, with the atoms held. Those are the states that were stable in r²SCAN or might become so, and the hybrid hasn't tested any other charge. The valence-band top is the perfect cell's highest level, moved by r²SCAN's step from its k-point to the true top, and the gap of 3.1 eV is HSE06's by our DFT code.", "At a charge of 0 or above, the vacancy's holes can bond the anions around it in many ways. So further starting structures brought those anions together, or moved one towards the empty site. The most promising new structures, if any, were also relaxed in r²SCAN, and count where it finds them clearly lower. A still lower one isn't ruled out.", "The remaining notes are on the crystal's structure and ground state.", "The gap in r²SCAN is typically 20 to 30% too narrow, by our tests."], "caution": "Some of these results are doubtful; see the notes after them.", "structure": {"cell": {"a": 6.436, "b": 11.143, "c": 6.434, "beta": 109.52}, "sites": [["Mg", "2a", 0, 0, 0], ["Mg", "4g", 0, 0.3349, 0], ["Mg", "4h", 0, 0.1674, 0.5], ["Cd", "2d", 0, 0.5, 0.5], ["S", "4i", 0.244, 0, 0.7561], ["S", "8j", 0.2448, 0.1704, 0.2466]], "relaxed_in": "r²SCAN", "starting_structure": "a calculated one from the Alexandria database"}, "values": {"host_band_gap_eV": 3.06, "stable_charges": null, "transition_levels": [{"charges": "+4/+2", "above_valence_band_eV": null, "below_conduction_band_eV": null}, {"charges": "+2/-2", "above_valence_band_eV": 0.61, "below_conduction_band_eV": 2.46}]}, "ground_state": {"method": "r²SCAN", "program": "our DFT code", "energy_above_hull_meV_per_atom": 26, "magnetic_order": "none"}, "notes_on_the_results": {"notes": ["As the Fermi level rises through the gap, the defect's charge seems to go from +4 to +2, then −2. (+4/+2) isn't settled: at a charge of +3, no state was found that holds its electron, but with a calculated band mass of 0.37 free-electron masses that would be bound too tightly for a hydrogen-like model. Whatever that state's energy, the charges +4 and +2 cross 0.08 eV above the valence-band top and 2.98 eV below the conduction-band bottom. The charge of +2 may not be stable at all, since the state at a charge of +3 may lie lower. (+2/−2) lies 0.61 eV above the valence-band top and 2.46 eV below the conduction-band bottom. It takes more than one electron at once (negative U), and there the charge +1 lies 0.60 eV higher, 0 lies 0.15 eV higher and −1 lies 0.44 eV higher.", "Counting from the valence-band top, the study from r²SCAN's energies, in the same gap, has (+4/+2) unsettled at 0.09 eV; (+2/−2) at 0.58 eV.", "At a charge of −2, its 6 nearest S (at first 2.68 Å away) move about 0.05 Å outwards. At a charge of +2, one S atom nearby moves 2.2 Å, into the empty site, and then has 2 S at 2.11 Å. At a charge of +4, one S atom nearby moves 3.0 Å, into the empty site, and then has 3 S at 2.08 to 2.14 Å.", "At a charge of +4 it has in effect become S on Cd's site beside a vacancy of S. No barrier to that change was calculated, so a plain vacancy may persist, with other levels. Only the nearest neighbours are listed, so longer bonds may be left out.", "HSE06 often makes so wide a gap too narrow, by a few tenths of an eV or, in the widest, by over 2 eV, so levels may lie further from one edge or both than is given, and one just inside the true gap may be missed."]}, "run_times": {"this_property": ["Our DFT code, r²SCAN single point (12 atoms, 36 k-points): 10 s on 4 vCPUs (AMD EPYC).", "Our DFT code, HSE06 single point with band energies (12 atoms, 36 k-points, bands at 3 k-points): 44 s on 16 vCPUs (AMD EPYC).", "Our DFT code, r²SCAN single point with band energies (12 atoms, 100 k-points, bands at 4 k-points): 17 s on 4 vCPUs (AMD EPYC).", "Our DFT code, r²SCAN DFPT Γ-point phonons, permittivity and Born charges with their ground state (12 atoms, 80 k-points, further k-points of its own for the field's response): 46 s on 16 vCPUs (AMD EPYC).", "pydefect, finite-size charge corrections, 38 runs: 2 to 4 s each on 4 vCPUs (AMD EPYC), summing to 87 s.", "Its runs, timed or not, include those on the perfect crystal, and the semilocal search for the defect's structures."]}}